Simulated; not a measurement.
{"formula": "CaCdSn2Se4", "space_group": "P2/m", "property": "point defect", "of": {"defect": "In on Cd's site"}, "method": {"name": "HSE06 supercell at one k-point, with the atoms held where r²SCAN+rVV10 left them after a search in PBEsol, and corrected for its size", "program": "VASP 6.6.1, with our DFT code for the band gap and the permittivities, and pydefect 0.10.1 for the correction", "known_error": "Twenty donors' levels were 0.13 eV from measured ones on average, but the eight deeper than 0.1 eV were 0.3 off and the worst 1.2; those tests had no host whose gap r²SCAN closes."}, "notes": ["Charges from +1 to −1 were calculated, in a supercell of 48 atoms whose images lie 11.0 Å apart. There, at one mean-value k-point, away from Γ, VASP relaxed eleven defect structures with PBEsol, and then, with r²SCAN+rVV10, the best at each charge that the defect held. A relaxation stops, often at its first step in the second functional, once it is predicted to gain under 4 meV more in the first or 8 meV in the second, and that gain is counted. One that runs out of steps may have up to 50 meV left. The size correction (after Kumagai and Oba) uses a static permittivity of 91 to 124 by axis, from our DFT code's perturbation theory with r²SCAN. That functional gives this crystal next to no gap, so the permittivity is a rough one, from a coarse k-mesh that avoids the points of high symmetry, and with the response to a field in HSE06.", "A shallow level's depth isn't the hybrid's own, since the model takes its mass and permittivity from the study in r²SCAN.", "The values leave out spin–orbit coupling."], "caution": "Some of these results are doubtful; see the notes after them.", "structure": {"cell": {"a": 7.232, "b": 4.174, "c": 7.271, "beta": 109.65}, "sites": [["Ca", "1a", 0, 0, 0], ["Cd", "1e", 0.5, 0.5, 0], ["Sn", "1f", 0, 0.5, 0.5], ["Sn", "1g", 0.5, 0, 0.5], ["Se", "2m", 0.2599, 0, 0.764], ["Se", "2n", 0.2494, 0.5, 0.2411]], "relaxed_in": "r²SCAN+rVV10", "starting_structure": "a calculated one from the Alexandria database"}, "values": {"host_band_gap_eV": 0.27, "stable_charges": [1, 0], "transition_levels": [{"charges": "+1/0", "above_valence_band_eV": 0.27, "below_conduction_band_eV": 0.0, "kind": "shallow donor"}]}, "ground_state": {"method": "r²SCAN+rVV10", "program": "our DFT code", "energy_above_hull_meV_per_atom": 81, "magnetic_order": "none"}, "notes_on_the_results": {"notes": ["VASP then ran HSE06 on three of the defect's structures and on the perfect cell, with the atoms held. Those are the states that were stable in r²SCAN or might become so, and the hybrid hasn't tested any other charge. The valence-band top is the perfect cell's highest level, moved by r²SCAN's step from its k-point to the true top, and the gap of 0.3 eV is HSE06's by our DFT code.", "As the Fermi level rises through the gap, the defect's charge goes from +1 to 0. (+1/0) is shallow: no deeper state of its electron was found, and a hydrogen-like model with a calculated band mass of 0.19 free-electron masses binds it by under 0.01 eV. No negative state was found to be stable in the gap (though the crossing (+1/−1) lies only 0.29 eV inside the conduction band).", "Counting from the valence-band top, the study from r²SCAN+rVV10's energies, in the same gap, has (+1/0) shallow, under 0.01 eV from the conduction-band bottom by a hydrogen-like model.", "At a charge of +1, it has 6 Se at 2.78 to 2.89 Å, where Cd had 6 Se at 2.88 to 2.91 Å.", "With so narrow a gap in r²SCAN the bands are far from parabolic, so the band mass is rough, and so is a shallow level's depth. Only the nearest neighbours are listed, so longer bonds may be left out.", "In r²SCAN+rVV10 the crystal's bands meet or nearly do, so its step to the valence-band top is rough.", "The remaining notes are on the crystal's structure and ground state.", "The ground state's bands, in r²SCAN+rVV10, touch or overlap only slightly, and that functional can close a real gap."]}, "run_times": {"this_property": ["Our DFT code, r²SCAN single point, 2 runs (8 atoms): 12 s (48 k-points) and 30 s (200 k-points) on 4 vCPUs (Intel Xeon).", "Our DFT code, r²SCAN single point with band energies, 2 runs (8 atoms, 120 k-points): 12 s (bands at 193 k-points) and 49 s (bands at 951 k-points) on 16 vCPUs.", "Our DFT code, r²SCAN single point with band energies, 2 runs (8 atoms): 22 s (120 k-points, bands at 10 k-points) and 24 s (96 k-points, bands at 4 k-points) on 4 vCPUs (Intel Xeon).", "Our DFT code, HSE06 single point with band energies, 2 runs (8 atoms, 80 k-points): 1.9 min (bands at 2 k-points) and 3.8 min (bands at 5 k-points) on 16 vCPUs.", "Our DFT code, r²SCAN DFPT permittivity and Born charges with their ground state (8 atoms, 48 k-points): 2.9 min on 16 vCPUs (Intel Xeon).", "Our DFT code, HSE06 DFPT permittivity and Born charges with their ground state (8 atoms, 48 k-points): 14 min on 32 vCPUs (Intel Xeon).", "Our DFT code, r²SCAN DFPT Γ-point phonons with their ground state (8 atoms, 48 k-points): 8.3 min on 16 vCPUs (Intel Xeon).", "pydefect, finite-size charge corrections, 13 runs: 2 to 4 s each on 4 vCPUs (AMD EPYC), summing to 35 s.", "Its runs, timed or not, include those on the perfect crystal, and the semilocal search for the defect's structures."]}}